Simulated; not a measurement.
{"formula": "MgGaRhO4", "space_group": "P4_122", "property": "band gap", "method": {"name": "HSE06, without phonons or spin–orbit coupling, but for the values that name the coupling", "program": "dft", "known_error": "In our tests on 13 compounds of Ru, Rh or Os without moments, to which it gave under 2.3 eV, HSE06's gap was always wider than the measured one, by 0.35 eV on average."}, "notes": ["If this gap lies between the filled and the empty d levels of Rh, excitations within that shell can absorb light far below it."], "structure": {"cell": {"a": 5.912, "c": 8.371}, "sites": [["Mg", "4a", 0, 0.2446, 0], ["Ga", "4c", 0.2513, 0.2513, 0.375], ["Rh", "4b", 0.5, 0.2449, 0], ["O", "8d", 0.0048, 0.2516, 0.7535], ["O", "8d", 0.2509, 0.4886, 0.9944]], "relaxed_in": "r²SCAN", "starting_structure": "a calculated one from the Open Quantum Materials Database"}, "values": {"band_gap_eV": 3.14, "gap_type": "direct", "valence_top_at": "M", "conduction_bottom_at": "M", "least_direct_gap_eV": 3.14, "band_gap_with_spin_orbit_eV": 3.15}, "ground_state": {"method": "r²SCAN", "program": "dft", "energy_above_hull_meV_per_atom": 0, "band_gap_eV": 1.59, "magnetic_order": "none"}, "notes_on_the_results": {"notes": ["The gap with spin–orbit coupling is HSE06's, plus the 0.01 eV that the coupling adds to the gap in r²SCAN on this structure."]}, "run_times": {"this_property": ["HSE06 single point with band energies (28 atoms, 32 k-points, bands at 1 k-point): 31 s on 16 vCPUs (AMD EPYC).", "r²SCAN+SOC single point with band energies (28 atoms, 36 k-points, with a search for the band edges over many further k-points): 66 s on 16 vCPUs (Intel Xeon).", "Together these used 26 vCPU-minutes.", "Of these, the runs added for a study of the band edges with spin–orbit coupling (methods run: r²SCAN+SOC) used 18 vCPU-minutes.", "A calculation may also rest on runs that weren't added for it."]}}